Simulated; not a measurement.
{"material": "amorphous SiO₂/largely crystalline HfO₂ with an oxide layer of 50% Ho and 50% Lu", "family": "dipole layers between amorphous silica and largely crystalline hafnia", "design": {"dopant": "Lu", "codopant": "Ho", "share": 50}, "added_cations_1e14_per_cm2": {"Ho": 3.63, "Lu": 3.63}, "method": "Learned potentials made this structure. NEP89 quenched the two films, and PET-MAD relaxed them, and then, with every mass set to 25 u, melted the middle of the stack at 5000 K, held it at 3200 K for 4.5 ps, cooled it to 1400 K in 9 ps and then to 100 K, and relaxed it. r²SCAN in our DFT code at 500 eV (PAW, Γ point, dipole correction) then relaxed it for up to 12 steps, towards 0.12 eV/Å. Atoms tagged 0 stayed where the potentials put them, and those tagged 2 moved as one body. The undoped stacks' and crystalline oxides' values were calculated beforehand in our DFT code, with the same PAW files. A threshold shift is the vacuum step of a blank, which is the same stack with a layer of HfO₂, less this stack's. The learned potential is poor for open 4f shells, so it melted Y in place of Ho, and only the DFT relaxation tells the two apart. There Ho is trivalent, with its 4f electrons held in the core, so their levels are left out of the gap.", "check_against_measurements": "This method missed its check: for six elements, differences between mean shifts were 0.32 V off, where 0.25 was allowed and predicting no change gives 0.44. That supports a large change's direction, and not its size. The other quantities are unchecked. No measured shift was compared for Ho. No measured shift was compared for Lu.", "limits": "There is no silicon channel, gate metal or fixed charge, and the layer was put at the interface by hand. The potentials have no explicit long-range electrostatics. PET-MAD's energies favour large dipoles more than r²SCAN's do, so it probably exaggerates differences between layers. The slab's free faces can set its gap. The melt's height is fixed by an assumed volume for each oxide, which the added thickness mostly repeats.", "note": "This is one small glass. Its step scatters from glass to glass by 0.6 to 1.2 V, depending on the layer, so only the mean of many is a prediction. A state's shares are as our DFT code divides it among the atoms, and another division would give other shares.", "caution": "Some of these results are doubtful; see the notes after them.", "zero_of_the_shifts": "The blank only adds HfO₂ to HfO₂, which should shift nothing, yet its vacuum step lies 0.26 ± 0.05 V from that of the stack with no layer, for an unknown cause. So the zero of these shifts is unsure by about that much, and those from the blank were mostly more negative than the measured ones. This layer's mean shift is negative from the blank and positive from the stack with no layer, so the calculation doesn't show which way it moves a threshold.", "threshold_shift_of_all_cells_V": {"mean": -0.219, "standard_error": 0.072, "cells": 128, "mean_from_the_stack_with_no_layer": 0.046}, "r2SCAN": {"vacuum_step_hafnia_less_silica_eV": -1.274, "slab_gap_eV": 4.347, "highest_filled_state_shares": {"Si": 0.0, "O": 0.96, "Hf": 0.04, "Ho": 0.0, "Lu": 0.0}, "lowest_empty_state_shares": {"Si": 0.0, "O": 0.41, "Hf": 0.57, "Ho": 0.01, "Lu": 0.0}, "threshold_shift_V": -0.868, "largest_force_left_eV_per_angstrom": 2.119, "dopants": {"Ho": {"effective_coordination_number": 5.84, "oxygen_bond_angstrom": 2.276, "share_of_its_oxygens_on_Si": 0.68, "share_of_its_oxygens_on_Hf": 0.56}, "Lu": {"effective_coordination_number": 5.59, "oxygen_bond_angstrom": 2.233, "share_of_its_oxygens_on_Si": 0.65, "share_of_its_oxygens_on_Hf": 0.45}}, "Si_O_Si_bridges": 38, "oxygens_on_one_Si": 21, "O_O_bonds": 0}, "structure_from_the_learned_potentials": {"cell_angstrom": [10.5, 10.5, 29.0], "elements": "Si Si O O O Si O Si Si O O Si O O Si O O O O O O Si O O Si Si Si Si O O O Si O O O O Si O Si O O O O O Si O O O Si O O Si O Si O O Si O O O Si O Si O O O O O Si O Si O Hf O Hf O O O O O O O O O Hf Hf Hf Hf O O O O O O O Hf Hf Hf O O O O O Hf Hf O O O O Hf O Hf O O O Hf O Hf Hf O Hf O O Hf O O O O Hf Hf Hf O Hf O O O O O Hf O Hf O O O O O O O Ho Lu O Lu Ho Ho O O O Lu O O O O Lu Ho", "tags": "11010011101110000100101101000010011000100000001101111100010111110011101111111111112121212122211211222122222122221212212212121221212111212111122211111111111111111111", "positions_angstrom": [[7.898, 4.147, 12.767], [5.729, 7.526, 9.636], [6.332, 1.3, 5.274], [1.586, 3.256, 16.996], [5.314, 8.679, 8.481], [4.929, 1.329, 6.128], [5.525, 1.41, 13.341], [7.455, 3.6, 10.48], [1.216, 10.423, 11.046], [9.841, 3.925, 7.001], [2.791, 5.306, 15.92], [8.486, 9.606, 13.282], [9.348, 2.487, 15.254], [1.359, 10.039, 5.52], [8.41, 9.022, 7.468], [3.289, 8.158, 5.701], [5.456, 6.79, 6.497], [9.219, 4.676, 13.511], [3.045, 9.826, 7.713], [9.927, 9.384, 7.039], [4.499, 6.476, 10.112], [8.284, 3.799, 7.463], [0.806, 3.378, 11.655], [8.996, 0.505, 13.955], [10.483, 0.13, 6.166], [1.045, 7.292, 11.018], [7.74, 1.018, 6.048], [6.879, 6.454, 7.192], [4.402, 2.863, 6.208], [0.426, 1.409, 7.036], [10.438, 10.278, 10.075], [3.821, 6.833, 6.48], [3.861, 0.31, 5.437], [2.003, 6.178, 10.207], [4.701, 3.038, 15.445], [8.003, 7.577, 6.863], [0.567, 2.962, 7.427], [3.082, 6.84, 7.958], [1.527, 2.826, 10.327], [7.867, 2.301, 7.035], [8.279, 9.181, 9.06], [9.19, 0.723, 5.294], [6.716, 6.516, 8.811], [3.444, 5.372, 5.853], [4.472, 10.071, 8.487], [1.948, 3.514, 6.853], [9.324, 10.4, 16.604], [4.344, 0.047, 10.007], [2.856, 9.693, 6.083], [7.249, 4.94, 11.484], [6.162, 2.723, 10.303], [3.351, 5.826, 9.181], [6.181, 8.053, 11.061], [9.678, 0.913, 15.476], [8.104, 3.951, 9.054], [0.556, 2.949, 9.045], [3.469, 4.04, 6.803], [1.753, 8.827, 11.312], [7.447, 10.14, 6.83], [6.862, 9.494, 13.713], [5.282, 2.982, 13.956], [2.042, 1.229, 10.455], [1.486, 4.366, 15.807], [1.513, 3.725, 14.263], [3.98, 4.497, 8.308], [5.157, 0.792, 7.661], [2.949, 3.609, 10.462], [8.526, 9.571, 11.667], [5.483, 10.432, 14.105], [7.414, 4.981, 6.767], [9.289, 9.142, 10.303], [10.106, 7.714, 10.363], [7.757, 6.086, 19.604], [0.736, 6.461, 12.383], [7.808, 2.274, 19.258], [2.684, 9.308, 16.061], [6.96, 2.199, 17.292], [0.895, 0.45, 12.538], [6.892, 8.995, 17.049], [6.443, 5.137, 16.392], [5.759, 2.284, 19.956], [9.526, 2.641, 20.198], [2.338, 9.399, 23.718], [5.863, 6.941, 19.775], [2.335, 2.715, 22.192], [6.041, 0.219, 17.583], [5.835, 7.964, 22.198], [6.847, 7.114, 16.233], [4.086, 6.56, 21.712], [7.229, 4.298, 18.789], [9.337, 9.395, 23.722], [7.585, 9.082, 21.905], [2.335, 1.339, 23.664], [0.068, 5.216, 15.854], [0.81, 0.865, 15.12], [4.088, 0.05, 23.289], [0.548, 3.624, 19.146], [10.118, 6.52, 14.209], [2.336, 6.589, 23.667], [0.586, 9.082, 21.902], [0.589, 6.561, 21.711], [2.228, 0.548, 18.288], [0.586, 3.832, 21.899], [5.836, 2.716, 22.192], [7.587, 0.048, 23.29], [2.333, 4.147, 23.719], [7.584, 6.562, 21.711], [2.273, 2.646, 20.016], [4.085, 1.311, 21.708], [7.586, 5.299, 23.291], [0.588, 1.31, 21.706], [9.336, 2.715, 22.192], [1.825, 5.372, 19.212], [5.837, 4.144, 23.721], [4.391, 4.635, 18.682], [4.085, 5.299, 23.293], [7.587, 1.311, 21.708], [3.276, 7.145, 15.528], [0.587, 5.298, 23.29], [9.336, 6.586, 23.665], [2.533, 9.081, 18.137], [4.086, 3.833, 21.904], [4.396, 1.926, 17.714], [9.336, 7.965, 22.196], [1.309, 7.42, 14.865], [4.089, 9.085, 21.901], [9.336, 1.335, 23.661], [9.196, 7.797, 20.065], [2.337, 7.965, 22.195], [3.944, 6.341, 19.434], [0.587, 0.05, 23.288], [9.778, 5.272, 19.5], [3.836, 1.425, 19.583], [9.663, 8.555, 13.737], [5.835, 9.393, 23.726], [4.233, 9.621, 13.429], [9.337, 4.145, 23.719], [2.449, 7.883, 19.997], [5.505, 3.683, 17.417], [5.24, 7.469, 15.049], [0.56, 6.875, 19.607], [5.837, 1.333, 23.659], [7.587, 3.833, 21.902], [5.833, 6.584, 23.667], [0.609, 8.356, 18.17], [4.241, 3.495, 12.83], [3.461, 6.566, 13.352], [5.27, 0.229, 15.659], [8.59, 4.164, 16.441], [2.52, 4.796, 12.507], [8.157, 6.903, 17.834], [8.85, 9.07, 18.191], [4.425, 1.897, 11.038], [1.436, 9.455, 14.137], [8.318, 6.733, 15.04], [4.537, 10.064, 18.814], [9.565, 3.03, 17.893], [5.11, 7.762, 12.843], [8.414, 2.898, 11.761], [6.767, 3.709, 13.854], [3.673, 7.362, 17.629], [7.666, 0.27, 18.883], [10.428, 2.428, 13.291], [2.747, 1.454, 16.383]]}, "structure_after_r2SCAN": {"cell_angstrom": [10.5, 10.5, 29.0], "elements": "Si Si O O O Si O Si Si O O Si O O Si O O O O O O Si O O Si Si Si Si O O O Si O O O O Si O Si O O O O O Si O O O Si O O Si O Si O O Si O O O Si O Si O O O O O Si O Si O Hf O Hf O O O O O O O O O Hf Hf Hf Hf O O O O O O O Hf Hf Hf O O O O O Hf Hf O O O O Hf O Hf O O O Hf O Hf Hf O Hf O O Hf O O O O Hf Hf Hf O Hf O O O O O Hf O Hf O O O O O O O Ho Lu O Lu Ho Ho O O O Lu O O O O Lu Ho", "tags": "11010011101110000100101101000010011000100000001101111100010111110011101111111111112121212122211211222122222122221212212212121221212111212111122211111111111111111111", "positions_angstrom": [[7.826, 3.901, 12.658], [5.754, 7.547, 9.61], [6.332, 1.3, 5.274], [1.6, 2.995, 16.809], [5.314, 8.679, 8.481], [4.929, 1.329, 6.128], [5.396, 1.224, 13.2], [7.329, 3.511, 10.386], [1.268, 10.172, 11.1], [9.841, 3.925, 7.001], [2.69, 5.136, 15.709], [8.424, 9.502, 13.271], [9.014, 2.422, 15.07], [1.359, 10.039, 5.52], [8.41, 9.022, 7.468], [3.289, 8.158, 5.701], [5.456, 6.79, 6.497], [9.235, 4.34, 13.28], [3.045, 9.826, 7.713], [9.927, 9.384, 7.039], [4.476, 6.524, 10.124], [8.284, 3.799, 7.463], [0.714, 3.087, 11.626], [9.197, 0.21, 14.114], [10.483, 0.13, 6.166], [0.989, 7.132, 10.918], [7.74, 1.018, 6.048], [6.879, 6.454, 7.192], [4.402, 2.863, 6.208], [0.426, 1.409, 7.036], [10.466, 10.165, 10.136], [3.821, 6.833, 6.48], [3.861, 0.31, 5.437], [1.968, 6.011, 10.112], [4.602, 2.721, 15.305], [8.003, 7.577, 6.863], [0.567, 2.962, 7.427], [3.082, 6.84, 7.958], [1.478, 2.597, 10.309], [7.867, 2.301, 7.035], [8.279, 9.181, 9.06], [9.19, 0.723, 5.294], [6.716, 6.516, 8.811], [3.444, 5.372, 5.853], [4.472, 10.071, 8.487], [1.948, 3.514, 6.853], [9.572, 10.042, 16.502], [4.325, -0.032, 10.01], [2.856, 9.693, 6.083], [7.165, 4.809, 11.453], [5.986, 2.747, 10.079], [3.353, 5.827, 9.162], [6.298, 7.999, 11.02], [9.629, 1.04, 15.796], [8.104, 3.951, 9.054], [0.556, 2.949, 9.045], [3.469, 4.04, 6.803], [1.804, 8.581, 11.107], [7.447, 10.14, 6.83], [6.861, 9.468, 13.71], [5.208, 2.783, 13.823], [2.017, 1.029, 10.5], [1.453, 4.121, 15.623], [1.486, 3.455, 14.119], [3.98, 4.497, 8.308], [5.157, 0.792, 7.661], [2.885, 3.395, 10.432], [8.515, 9.612, 11.662], [5.376, 10.199, 13.879], [7.414, 4.981, 6.767], [9.266, 9.087, 10.32], [10.019, 7.618, 10.35], [7.653, 5.593, 19.26], [0.622, 6.218, 12.216], [7.806, 1.58, 18.954], [2.49, 9.079, 15.827], [6.893, 1.514, 17.063], [0.975, 0.076, 12.645], [6.923, 8.54, 16.612], [6.474, 4.643, 16.16], [5.77, 1.798, 19.611], [9.505, 2.251, 19.794], [2.324, 8.874, 23.342], [5.879, 6.5, 19.429], [2.322, 2.19, 21.816], [5.963, -0.352, 17.277], [5.822, 7.439, 21.822], [6.683, 6.616, 15.857], [4.073, 6.036, 21.336], [7.395, 3.716, 18.433], [9.324, 8.87, 23.346], [7.572, 8.558, 21.529], [2.322, 0.814, 23.289], [0.016, 4.932, 15.651], [0.722, 1.026, 15.238], [4.075, -0.475, 22.914], [0.632, 2.986, 18.7], [9.986, 6.203, 13.972], [2.323, 6.065, 23.291], [0.573, 8.558, 21.526], [0.576, 6.037, 21.335], [2.186, 0.172, 18.001], [0.572, 3.308, 21.523], [5.823, 2.191, 21.816], [7.574, -0.476, 22.915], [2.32, 3.623, 23.343], [7.571, 6.038, 21.336], [2.269, 2.178, 19.673], [4.072, 0.787, 21.332], [7.573, 4.774, 22.915], [0.575, 0.786, 21.33], [9.323, 2.19, 21.816], [1.93, 4.874, 18.952], [5.824, 3.619, 23.345], [4.499, 4.248, 18.346], [4.072, 4.774, 22.917], [7.574, 0.786, 21.332], [3.074, 6.96, 15.146], [0.574, 4.774, 22.914], [9.323, 6.061, 23.289], [2.433, 8.688, 17.862], [4.073, 3.308, 21.528], [4.35, 1.514, 17.478], [9.323, 7.44, 21.82], [1.053, 7.198, 14.731], [4.076, 8.56, 21.525], [9.323, 0.81, 23.285], [9.17, 7.115, 19.68], [2.324, 7.441, 21.819], [3.88, 5.913, 19.038], [0.574, -0.475, 22.912], [9.913, 4.661, 18.66], [3.809, 0.926, 19.254], [9.406, 8.238, 13.63], [5.822, 8.868, 23.35], [4.278, 9.337, 13.106], [9.324, 3.621, 23.343], [2.361, 7.414, 19.648], [5.574, 3.16, 17.178], [5.115, 7.101, 14.724], [0.551, 6.288, 19.184], [5.824, 0.808, 23.283], [7.574, 3.308, 21.526], [5.82, 6.06, 23.291], [0.548, 7.834, 17.829], [4.179, 3.375, 12.74], [3.212, 6.356, 13.142], [5.013, -0.108, 15.446], [8.687, 4.02, 16.575], [2.377, 4.541, 12.365], [8.065, 6.358, 17.467], [8.812, 8.507, 17.828], [4.398, 1.808, 10.99], [0.611, 9.355, 14.513], [8.108, 6.301, 14.653], [4.452, 9.563, 18.52], [9.602, 2.0, 17.391], [4.936, 7.443, 12.535], [8.204, 2.66, 11.598], [6.678, 3.481, 13.722], [3.629, 7.058, 17.307], [7.608, -0.4, 18.634], [10.35, 2.156, 13.289], [2.821, 1.064, 16.068]]}, "notes_on_the_results": {"known_limit": "Where our DFT code holds a lanthanide's 4f shell in the core, it uses pslibrary's PAW files with an added f projector. That projector was set by agreement with VASP, so a repeat in VASP isn't wholly independent. "}, "run_times": ["melt and quench of 2 cells with the learned potential PET-MAD, 64 runs (164 atoms): 3,390 to 8,119 s each on 4 vCPUs (AMD EPYC).", "r²SCAN relaxation in our DFT code, 128 runs (164 atoms): 139 to 1,400 s each on 16 vCPUs (AMD EPYC, Intel Xeon).", "HSE06 single point in our DFT code, 4 runs (164 atoms): 642 to 1,086 s each on 16 vCPUs (AMD EPYC, Intel Xeon)."]}